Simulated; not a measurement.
{"formula": "AgHg2Br5", "space_group": "Cm", "property": "relaxed structure and formation energy", "method": {"name": "r²SCAN+rVV10", "program": "dft"}, "notes": ["The values with spin–orbit coupling rest on a further run, with no atom moved. All the others leave it out.", "The hull is built from a list of measured and predicted phases of these elements, in the same method. Most of those were relaxed by a learned potential and then loosely by DFT, which in a few left the potential's cell as it was.", "In our tests the cohesive energies of 22 transition metals missed by 0.4 eV per atom on average, and a compound carries its elements' errors in proportion.", "A label such as Hg1 counts that element's sites, in the structure's order.", "The formation energy is relative to fcc Ag, solid Hg and solid Br₂.", "Our list of phases has no other structure of this formula, so none was compared.", "r²SCAN+rVV10 puts Cu's and Ag's filled d levels too high, so such a compound's gap is typically 1 to 2 eV too narrow, and can close."], "values": {"formation_energy_eV_per_atom": -0.47, "energy_above_hull_meV_per_atom": 46, "cohesive_energy_eV_per_atom": 1.98, "band_gap_eV": 1.22, "gap_is_direct": false, "least_direct_gap_eV": 1.7, "density_g_per_cm3": 6.41, "volume_Å3_per_atom": 29.43, "magnetic_order": "none", "formation_energy_with_spin_orbit_eV_per_atom": -0.462, "band_gap_with_spin_orbit_eV": 1.21, "least_direct_gap_with_spin_orbit_eV": 1.67, "dimensions_of_bonding": 3, "is_polar": true, "nearest_neighbours_Å": {"Hg–Br": 2.57, "Ag–Br": 2.68}, "neighbours": {"Ag": "6 Br at 2.68 to 3.03 Å [AgBr₆ octahedron, uneven bonds]", "Hg1 and Hg2": "6 Br at 2.57 to 3.05 Å", "Br1 and Br4": "3 Hg (1 at 2.60 to 2.65 and 2 at 3.03 to 3.04 Å) and 1 Ag at 2.79 to 2.91 Å", "Br2": "2 Hg at 2.58 and 3.00 Å and 1 Ag at 2.85 Å", "Br3": "2 Hg at 2.57 and 3.05 Å and 2 Ag at 3.03 Å", "Br5": "1 Ag at 2.68 Å and 2 Hg at 2.78 and 2.89 Å"}, "shortest_distances_of_other_pairs_Å": {"Ag–Hg": 3.74}, "lowest_mixture_of_other_formulas": [{"formula": "HgBr2", "space_group": "Cmc2_1", "share_of_atoms": 0.75, "formation_energy_eV_per_atom": -0.542, "structure_is_from": "the Materials Project"}, {"formula": "AgBr", "space_group": "Fm-3m", "share_of_atoms": 0.25, "formation_energy_eV_per_atom": -0.436, "structure_is_from": "the Materials Project"}], "energy_above_that_mixture_meV_per_atom": 46}, "structure": {"cell": {"a": 12.139, "b": 6.061, "c": 8.487, "beta": 131.05}, "sites": [["Ag", "2a", 0, 0, 0], ["Hg", "2a", 0.185, 0, 0.5668], ["Hg", "2a", 0.6015, 0, 0.7962], ["Br", "2a", 0.1107, 0, 0.7982], ["Br", "2a", 0.2931, 0, 0.3874], ["Br", "2a", 0.4987, 0, 0.9819], ["Br", "2a", 0.7012, 0, 0.6028], ["Br", "2a", 0.8953, 0, 0.1965]], "relaxed_in": "r²SCAN+rVV10", "before_relaxation": {"source": "a calculated one from the Alexandria database", "space_group": "P1", "cell": {"a": 6.635, "b": 7.401, "c": 7.694, "alpha": 68.87, "beta": 66.81, "gamma": 63.59}, "sites": [["Ag", "1a", 0, 0, 0], ["Hg", "1a", 0.373, 0.1179, 0.4835], ["Hg", "1a", 0.8634, 0.4659, 0.1656], ["Br", "1a", 0.024, 0.3768, 0.8106], ["Br", "1a", 0.3013, 0.4472, 0.2253], ["Br", "1a", 0.3931, 0.7918, 0.7405], ["Br", "1a", 0.6486, 0.8598, 0.1297], ["Br", "1a", 0.8953, 0.0976, 0.3851]]}}, "notes_on_the_results": {"notes": ["DFT reaches this structure both by itself and after a learned potential has taken the relaxation's first steps. No distortion of lower symmetry was looked for, except any that an order of spins or orbitals brings, so the crystal may be unstable against one.", "The crystal's relaxation began in space group P1 with 8 atoms in the primitive cell, and ended within 0.03 Å of the higher symmetry of space group Cm.", "Through its 6 Br, Ag shares edges with 6 Hg, and corners with 2 Ag (Ag–Br–Ag 175°) and 2 Hg. Through its 6 Br, each Hg shares edges with 3 Ag and 3 Hg, and corners with 1 Ag and 3 Hg (Hg–Br–Hg 171 to 176°).", "The crystal's strongest bonds, judged by their lengths, formed layers before its relaxation, and now form a three-dimensional network. A bond that joins them, Hg–Br, has shortened from 5.02 to 3.00 Å.", "No moments survive from a start with parallel spins.", "The band gap is indirect, from the zone-boundary point k = (0.5, 0.5, 0) to Γ. The least direct gap lies at a point near k = (0.39, 0, 0.21). Here k is in the reciprocal axes of the conventional cell."], "on_the_method": {"known_error": "On compounds with a large volume per atom in our tests, it missed measured formation enthalpies by 0.06 eV per atom and volumes by 1.7% on average. Its competing phases and elements may have used any of our builds. Put on one zero, their energies agreed within 0.13 meV per atom in nine of ten, but about one magnetic run in fifty ended in another state."}}, "run_times": {"relaxation_and_ground_state": ["The learned potential PET-MAD, first guess at the structure, which DFT may not use (8 atoms): 16 s on 4 vCPUs (AMD EPYC).", "r²SCAN+rVV10 single point, 3 runs (8 atoms): from 18 s (36 k-points) to 39 s (48 k-points, spin-polarised) on 4 vCPUs (Intel Xeon), summing to 94 s.", "r²SCAN+rVV10 relaxation, 5 runs (8 atoms): from 7 s (36 k-points, 2 steps) to 26 s (48 k-points, 8 steps) on 16 vCPUs (Intel Xeon), summing to 81 s.", "r²SCAN+rVV10 single point with band energies, 2 runs (8 atoms, 48 k-points): 11 s (bands at 74 k-points) and 28 s (bands at 160 k-points) on 16 vCPUs (Intel Xeon).", "r²SCAN+rVV10 single point with band energies (8 atoms, 48 k-points, bands at 15 k-points): 30 s on 4 vCPUs (Intel Xeon).", "r²SCAN+rVV10+SOC single point with band energies (8 atoms, 36 k-points, bands at 10 k-points): 14 s on 16 vCPUs (Intel Xeon).", "Together these used 45 vCPU-minutes."]}}